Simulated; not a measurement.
{"formula": "Ba2FeRhO6", "space_group": "Fm-3m", "property": "magnetocrystalline anisotropy and orbital moments", "method": {"name": "r²SCAN with spin–orbit coupling, by second variation with a local stand-in for r²SCAN's exchange–correlation kernel in the spins' response", "program": "dft", "known_error": "On 20 ferromagnetic metals in our tests, given their measured structures and orders, it had the measured easy direction for 15 and the anisotropy constant within a factor of two for 10, but another order can reverse its sign."}, "notes": ["These values belong to the calculated collinear order, which may well not be the real one, and another order would have others.", "The finest k-mesh has 343 points, with 80 empty bands and a smearing of 0.1 eV.", "By its cubic symmetry the crystal has no anisotropy of second order.", "The remaining notes are on the crystal's structure and ground state.", "r²SCAN+U can choose the wrong magnetic order, or give one to a crystal that really has none."], "caution": "The crystal's structure or ground state is in some doubt; see the notes after the results.", "structure": {"cell": {"a": 8.019}, "sites": [["Ba", "8c", 0.25, 0.25, 0.25], ["Fe", "4a", 0, 0, 0], ["Rh", "4b", 0.5, 0.5, 0.5], ["O", "24e", 0.2531, 0, 0]], "relaxed_in": "r²SCAN+U (U = 2.5 eV on Fe)", "starting_structure": "a calculated one from the Alexandria database"}, "values": {"anisotropy_constant_MJ_per_m3": null}, "ground_state": {"method": "r²SCAN+U", "program": "dft", "energy_above_hull_meV_per_atom": 9, "magnetic_order": "ferromagnetic"}, "notes_on_the_results": {"notes": ["None of the figures below is given as a value, since it is an oxide or a halide that comes out as a metal, which is often false and then spoils the anisotropy.", "Spin–orbit coupling is added to the collinear state by second variation. In r²SCAN the spin moments within atomic spheres are Fe 3.78, Rh 1.05, O 0.26 μB. This calculation leaves out the U, so its moments and gap differ from the ground state's. The net spin moment gives μ₀M = 0.63 T.", "Orbital moments within atomic spheres, in second variation, with the spins along a, and positive where parallel to the atom's spin: Fe 0.027; Rh 0.064; O 0.006 μB.", "The remaining notes are on the crystal's structure and ground state.", "The Rh ions lie on a symmetry axis and, by a rough count from the net moment, may have their d level partly filled. Uniform strains that split it led to no clearly lower state, but no run started from a Jahn–Teller distortion that alternates from ion to ion. So r²SCAN+U could have missed a gap that needs such a distortion, or an order of the orbitals or charges.", "The crystal comes out as a metal with its U, which suits insulators: a U favours moments, and an order of charges or orbitals that would open a gap can be missed.", "The ground state leaves out spin–orbit coupling, which is strong on Rh, and can change or remove the moments, and with them the order and any gap."]}, "run_times": {"this_property": ["r²SCAN single point with force-theorem magnetic anisotropy (10 atoms, 7×7×7 k-mesh, spin-polarised): 21 s on 4 vCPUs (AMD EPYC)."]}}